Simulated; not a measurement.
{"material": "amorphous Si₄O₅N₂", "defect": "O vacancy", "method": "These results are calculated by density functional theory, in the hybrid HSE06 unless a key names another functional. The film is modelled by 6 periodic cells, with no surface, which were chosen from 32 for a low energy, a wide gap and few dangling bonds. First learned NEP potentials quenched them from the melt at about 4 K/ps and a chosen density, with springs against gas molecules, and the learned PET-MAD-S 1.6 annealed those. r²SCAN then aged each by keeping whichever of over 100 local disturbances lowered it, and r²SCAN+rVV10 relaxed it to zero stress. Plain r²SCAN then relaxed its atoms once more. Each site is a random O atom of a cell. The film only relaxes about the defect, and isn't melted or annealed with it. The search can move the defect by a bond or more, and to another place at each charge. Our plane-wave PAW DFT code relaxed each charge at fixed volume and spin, first in r²SCAN (500 eV) from distorted starts and from the neighbouring charges' structures, and then in HSE06 (450 eV) from the best of those, at the k-point (¼, ¼, ¼), with Γ too for the band edges. Spin–orbit coupling and zero-point motion are left out. Charged cells have Kumagai and Oba's correction, and vertical levels that of Gake et al., both in our own code, with the film's dielectric constants from perturbation theory in r²SCAN, at Γ in one to three of its cells.", "known_error": "In our tests, mostly on vacancies, H and main-group guests in oxides and nitrides, a site's thermodynamic level in HSE06 moved by 0.05 eV in VASP at the same structures (root mean square), by 0.2 in a cell four times as large, and by 0.2 with 60% more starts, which moved a mean of six sites by 0.1. Most hardly moved, and a few by 1 eV or more. Those starts moved HSE06's vertical levels by 0.4 eV, and formation energies in both HSE06 and r²SCAN by 0.2, apart from two sites in Si₃N₄. Where we compared them, HSE06's gaps of such cells lay from about 1.5 eV under measured ones (SiO₂ and AlN) to about 1 over (Nb₂O₅), so whether a level near an edge is in a real film's gap isn't settled.", "check_against_measurements": "We found no measured level of an identified defect in an amorphous nitride. In HSE06, eleven vertical levels in amorphous oxides were 0.9 eV from measured absorption, photoemission and detrapping energies (root mean square), which misses our bar of 0.6, though an absorption also has the attraction that these leave out. The error in a change was 1.2 eV, against 2.1 for predicting none. HSE06's thermodynamic levels in two silicate glasses failed against redox potentials in melts: under 80% of pairs were in order, and changes were worse than predicting none. A melt compensates each charge and these cells don't, and the errors follow the defect's charge, by about 1 eV for each unit.", "warnings": ["Some of these results are doubtful; see the notes after them."], "definitions": "A level is the Fermi level at which two relaxed charges are equal in energy, whatever barrier lies between them. A vertical level keeps the atoms of its first charge, and has no attraction between electron and hole. Each method's edges are its own highest filled and lowest empty levels of the same cell with nothing added. They can be tail states, and they and the film's own traps can lie on the miscoordinated atoms that a fast quench leaves. U is the level at which a charge gains an electron less that at which it loses one. It is given only at sites where every carrier is on or beside the defect, so its mean needn't be the difference of the mean levels. A carrier counts as spread if under about half of it lies in a sphere of 15 atoms' volume. So small a cell can't hold a shallow, hydrogen-like state. A state with no unpaired electron is spin-restricted. Each method has its own state of each charge, which is the lowest that it found, except that one with a spread carrier has to be 0.7 eV lower to count, and one with a carrier trapped elsewhere 0.5 eV. Charges that weren't tried can be lower, as the film itself can trap further carriers. A bond is any contact within 0.45 Å of the covalent radii's sum that no third atom bridges at over 80°. Formation energies have the Fermi level at the method's own valence edge, and exchange atoms with O₂ molecules. They leave out what the glass itself gained, where undoing the defect shows a gain. That as first relaxed is of the vacancy where it was made, with no search. An atom's spin or share is that in its Voronoi cell.", "charges_tried": ["+2", "+1", "0", "−1", "−2"], "site": "2 of 6", "place_angstrom": [2.01, 8.18, 0.84], "bonds_of_the_O_that_was_there_in_r2scan": "Si at 1.62, Si at 1.62 Å", "the_host_cells_atoms_by_number_of_bonds_in_r2scan": {"N": {"3": 20}, "O": {"2": 50}, "Si": {"4": 40}}, "structure_before_relaxing_made_from_the_r2scan_host": {"lattice_angstrom": [[11.634, -0.256, 0.171], [-0.246, 10.845, -0.217], [0.17, -0.221, 11.274]], "positions_angstrom": {"N1": [8.32, 10.47, 7.7], "N2": [6.98, 2.44, 10.48], "N3": [9.08, 9.71, 2.35], "N4": [3.96, 1.21, 9.97], "N5": [8.33, 8.08, 0.65], "N6": [2.62, 1.89, 1.25], "N7": [1.81, 10.09, 5.14], "N8": [1.41, 1.36, 3.61], "N9": [5.89, -0.08, 9.21], "N10": [10.74, 10.32, 4.77], "N11": [5.42, 3.19, 5.36], "N12": [10.48, 3.26, 8.0], "N13": [1.07, 9.55, 2.85], "N14": [8.21, -0.28, 4.99], "N15": [11.22, 9.08, 0.45], "N16": [10.86, 7.43, 2.22], "N17": [5.6, 4.95, 9.58], "N18": [10.18, 1.37, 3.58], "N19": [5.34, 3.08, 8.09], "N20": [-0.11, 7.8, 4.72], "O21": [5.24, 10.31, 4.9], "O22": [11.15, 0.43, 7.83], "O23": [4.52, 2.61, 2.85], "O24": [7.87, 3.74, 8.15], "O25": [1.38, 0.36, 10.49], "O26": [5.9, 7.86, 4.61], "O27": [11.75, 2.07, 5.91], "O28": [9.12, 4.36, 5.88], "O29": [1.71, 5.86, 5.17], "O30": [5.25, 1.02, 0.85], "O31": [6.88, 5.55, 5.53], "O32": [10.81, 0.75, 0.96], "O33": [8.95, 2.41, 1.3], "O34": [11.31, 6.09, 7.1], "O35": [4.63, 5.37, 6.89], "O36": [10.32, 8.5, 7.99], "O37": [0.43, 4.8, 9.52], "O38": [9.09, 1.88, 6.39], "O39": [10.16, 10.27, 9.82], "O40": [7.41, 8.49, 9.22], "O41": [11.44, 5.17, 3.67], "O42": [3.54, 6.33, 0.11], "O43": [1.93, 2.99, 10.53], "O44": [6.6, 1.35, 3.65], "O45": [4.68, 5.6, 4.21], "O46": [3.8, 8.44, 5.98], "O47": [1.3, 2.67, 8.06], "O48": [5.39, 4.92, 1.01], "O49": [9.62, 3.59, 10.44], "O50": [6.78, 3.88, 3.09], "O51": [9.83, 5.87, 9.06], "O52": [6.67, 6.44, 2.63], "O53": [2.02, 3.88, 3.31], "O54": [6.73, 1.18, 6.71], "O55": [2.93, 9.96, 7.92], "O56": [6.09, 7.11, 11.06], "O57": [4.26, 7.54, 2.4], "O58": [2.06, 6.27, 2.49], "O59": [3.76, 0.11, 2.95], "O60": [8.78, 6.82, 6.79], "O61": [7.9, 4.72, 0.89], "O62": [6.95, 9.66, 11.48], "O63": [6.14, 9.01, 7.02], "O64": [4.24, 1.04, 7.07], "O65": [9.13, 6.36, 4.19], "O66": [6.45, 9.67, 2.68], "O67": [0.09, 3.08, 1.82], "O68": [2.95, 4.62, 8.71], "O69": [1.51, 8.06, 6.86], "Si70": [2.51, 9.27, 6.49], "Si71": [5.29, 8.89, 5.67], "Si72": [1.54, 2.6, 2.43], "Si73": [11.56, 1.11, 4.63], "Si74": [6.72, -0.16, 4.16], "Si75": [0.34, 9.4, 4.43], "Si76": [10.49, 4.37, 9.31], "Si77": [3.0, 7.06, 1.46], "Si78": [7.26, 8.17, 10.78], "Si79": [9.61, -0.23, 3.99], "Si80": [10.37, 1.9, 1.97], "Si81": [0.77, 6.97, 5.93], "Si82": [4.51, 4.57, 8.3], "Si83": [0.61, 8.67, 1.5], "Si84": [8.27, 3.31, 0.14], "Si85": [5.83, 2.75, 3.75], "Si86": [5.39, 4.93, 5.53], "Si87": [6.72, 4.99, 1.93], "Si88": [8.46, 5.8, 5.57], "Si89": [2.5, 1.51, 10.84], "Si90": [2.34, -0.09, 3.72], "Si91": [1.65, 3.8, 9.18], "Si92": [5.25, 5.72, 11.05], "Si93": [8.2, 0.55, 6.51], "Si94": [1.43, 5.33, 3.64], "Si95": [11.58, -0.48, 11.16], "Si96": [4.25, 0.28, 8.54], "Si97": [6.59, 3.53, 9.15], "Si98": [11.54, 2.0, 7.51], "Si99": [5.68, 1.1, 10.53], "Si100": [7.59, 9.44, 1.58], "Si101": [9.94, 10.1, 8.23], "Si102": [10.06, 6.89, 7.78], "Si103": [6.86, 9.72, 8.29], "Si104": [9.06, 3.33, 7.1], "Si105": [5.33, 6.9, 3.45], "Si106": [5.42, 2.12, 6.72], "Si107": [4.08, 1.36, 1.93], "Si108": [10.67, 6.61, 3.7], "Si109": [9.84, 8.48, 1.32]}}, "gap_in_hse06_ev": 5.33, "gap_in_r2scan_ev": 4.35, "levels": [{"charges": "+2/+1", "above_valence_edge_in_hse06_ev": 0.94, "below_conduction_edge_in_hse06_ev": 4.39, "above_valence_edge_in_r2scan_ev": -0.02}, {"charges": "+1/0", "above_valence_edge_in_hse06_ev": 0.14, "below_conduction_edge_in_hse06_ev": 5.19, "above_valence_edge_in_r2scan_ev": -0.29}, {"charges": "0/−1", "above_valence_edge_in_hse06_ev": 4.5, "below_conduction_edge_in_hse06_ev": 0.83, "above_valence_edge_in_r2scan_ev": 3.74, "notes_on_hse06": ["Here a carrier lies mainly on the film's atoms beyond the defect's first neighbours at charge −1, in a trap that the film has anyway or that the defect made, or the defect has moved."]}, {"charges": "−1/−2", "above_valence_edge_in_hse06_ev": 4.9, "below_conduction_edge_in_hse06_ev": 0.43, "above_valence_edge_in_r2scan_ev": 4.23, "notes_on_hse06": ["Here a carrier lies mainly on the film's atoms beyond the defect's first neighbours at charge −1 and −2, in a trap that the film has anyway or that the defect made, or the defect has moved."]}, {"charges": "+2/0", "above_valence_edge_in_hse06_ev": 0.54, "below_conduction_edge_in_hse06_ev": 4.79, "above_valence_edge_in_r2scan_ev": -0.15}], "vertical_levels": [{"from_charge": "+2", "to_charge": "+1", "above_valence_edge_in_hse06_ev": 3.0, "below_conduction_edge_in_hse06_ev": 2.33}, {"from_charge": "+1", "to_charge": "0", "above_valence_edge_in_hse06_ev": 0.96, "below_conduction_edge_in_hse06_ev": 4.36}, {"from_charge": "0", "to_charge": "+1", "above_valence_edge_in_hse06_ev": -0.58, "below_conduction_edge_in_hse06_ev": 5.91, "notes_on_hse06": ["Here it lies within the valence band."]}], "u_by_charge_in_hse06_ev": {"+1": -0.8}, "neutral_formation_energy_as_first_relaxed_in_hse06_ev": 5.32, "neutral_formation_energy_as_first_relaxed_in_r2scan_ev": 5.48, "states_in_hse06": [{"charge": "+2", "unpaired_electrons": 0, "lowest_of_the_charges_tried_at_fermi_levels": "below 0.54 eV", "formation_energy_in_hse06_ev": 4.25, "formation_energy_in_r2scan_ev": 5.78, "correction_included_in_hse06_ev": 1.13, "unpaired_electrons_tried_in_either_method": [0], "starts": {"HSE06": 1, "r²SCAN": 10}, "largest_force_ev_per_angstrom": 0.012, "relaxed_positions_of_atoms_that_moved_over_0.15_angstrom": {"N13": [1.24, 9.44, 2.83], "O26": [6.11, 7.93, 4.74], "O32": [10.61, 0.79, 0.87], "O33": [8.91, 2.59, 1.37], "O41": [11.51, 5.23, 3.5], "O42": [3.5, 6.68, 0.06], "O48": [5.01, 5.35, 1.23], "O49": [9.5, 3.72, 10.48], "O56": [6.09, 7.21, 10.94], "O57": [4.42, 7.54, 2.57], "O58": [2.25, 6.15, 2.38], "O61": [7.48, 4.73, 0.73], "Si77": [3.63, 6.47, 1.67], "Si83": [0.35, 8.8, 1.65], "Si87": [6.56, 5.06, 1.98], "Si92": [5.17, 5.92, 10.89], "Si105": [5.52, 6.96, 3.63]}}, {"charge": "+1", "unpaired_electrons": 1, "carriers": "on or beside the defect", "formation_energy_in_hse06_ev": 5.19, "formation_energy_in_r2scan_ev": 5.76, "correction_included_in_hse06_ev": 0.29, "shortest_new_or_shortened_unbridged_contacts_between_the_films_cations": ["Si77–Si83 at 2.50 Å"], "atoms_with_most_spin": [{"atom": "N13", "spin": 0.57, "from_where_the_vacancy_was_made_angstrom": 2.6, "bonds": "Si at 1.76, Si at 1.76, Si at 1.81 Å"}, {"atom": "N8", "spin": 0.13, "from_where_the_vacancy_was_made_angstrom": 4.8, "bonds": "Si at 1.71, Si at 1.72, Si at 1.74 Å"}], "unpaired_electrons_tried_in_either_method": [1], "starts": {"HSE06": 1, "r²SCAN": 17}, "largest_force_ev_per_angstrom": 0.049, "relaxed_positions_of_atoms_that_moved_over_0.15_angstrom": {"O42": [3.44, 6.62, 0.12], "O48": [5.21, 5.01, 1.0], "O57": [4.09, 7.61, 2.51], "O58": [2.03, 6.11, 2.46], "Si77": [2.84, 7.15, 1.54], "Si83": [0.7, 8.45, 1.47], "Si87": [6.57, 5.02, 1.89], "Si92": [5.14, 5.84, 11.04]}}, {"charge": "0", "unpaired_electrons": 0, "carriers": "on or beside the defect", "lowest_of_the_charges_tried_at_fermi_levels": "above 0.54 eV and below 4.50 eV", "formation_energy_in_hse06_ev": 5.32, "formation_energy_in_r2scan_ev": 5.48, "shortest_new_or_shortened_unbridged_contacts_between_the_films_cations": ["Si77–Si83 at 2.44 Å"], "unpaired_electrons_tried_in_either_method": [0, 2], "starts": {"HSE06": 1, "r²SCAN": 22}, "largest_force_ev_per_angstrom": 0.035, "relaxed_positions_of_atoms_that_moved_over_0.15_angstrom": {"O42": [3.45, 6.61, 0.1], "O48": [5.22, 5.01, 1.0], "O57": [4.09, 7.61, 2.47], "Si77": [2.8, 7.19, 1.5], "Si83": [0.73, 8.49, 1.5], "Si87": [6.57, 5.02, 1.9], "Si92": [5.14, 5.84, 11.05]}}, {"charge": "−1", "unpaired_electrons": 1, "carriers": "some trapped elsewhere in the film", "lowest_of_the_charges_tried_at_fermi_levels": "above 4.50 eV and below 4.90 eV", "formation_energy_in_hse06_ev": 9.82, "formation_energy_in_r2scan_ev": 9.21, "correction_included_in_hse06_ev": 0.37, "shortest_new_or_shortened_unbridged_contacts_between_the_films_cations": ["Si77–Si83 at 2.46 Å"], "atoms_with_most_spin": [{"atom": "Si84", "spin": 0.64, "from_where_the_vacancy_was_made_angstrom": 6.5, "bonds": "O at 1.63, O at 1.63, O at 1.64 Å"}], "other_minima": [{"uncorrected_energy_over_this_in_hse06_ev": 0.52, "unpaired_electrons": 1, "carriers": "on or beside the defect"}], "unpaired_electrons_tried_in_either_method": [1], "starts": {"HSE06": 4, "r²SCAN": 22}, "largest_force_ev_per_angstrom": 0.012, "relaxed_positions_of_atoms_that_moved_over_0.15_angstrom": {"N2": [6.44, 2.31, 10.43], "N3": [9.15, 9.62, 2.48], "N4": [3.76, 1.09, 9.9], "N8": [1.52, 1.29, 3.75], "N9": [5.71, -0.23, 9.14], "N12": [10.45, 3.31, 8.23], "N18": [10.32, 1.3, 3.69], "N19": [5.29, 3.2, 7.95], "O22": [11.06, 0.46, 7.99], "O23": [4.57, 2.41, 2.73], "O24": [7.82, 3.71, 8.45], "O25": [1.16, 0.52, 10.57], "O27": [11.75, 2.01, 6.05], "O28": [9.03, 4.35, 6.13], "O30": [5.07, 0.65, 0.72], "O32": [10.5, 0.78, 1.0], "O33": [9.31, 2.96, 1.75], "O35": [4.67, 5.49, 6.78], "O37": [0.63, 5.01, 9.37], "O38": [9.1, 1.91, 6.65], "O39": [10.08, 10.14, 9.91], "O42": [3.45, 6.61, 0.08], "O43": [2.03, 3.1, 10.54], "O48": [5.28, 5.02, 0.95], "O49": [10.17, 4.11, 10.86], "O50": [6.66, 3.91, 2.98], "O52": [6.53, 6.51, 2.57], "O53": [2.14, 3.79, 3.38], "O55": [2.77, 9.95, 7.87], "O57": [4.08, 7.63, 2.44], "O58": [2.06, 6.12, 2.43], "O61": [7.9, 4.94, 0.9], "O65": [9.2, 6.19, 4.2], "O67": [0.28, 2.93, 1.87], "O68": [2.96, 4.66, 8.52], "Si72": [1.69, 2.48, 2.52], "Si73": [11.66, 1.03, 4.77], "Si76": [10.67, 4.57, 9.4], "Si77": [2.8, 7.19, 1.47], "Si80": [10.48, 1.93, 2.13], "Si82": [4.52, 4.68, 8.18], "Si83": [0.72, 8.51, 1.49], "Si84": [8.76, 3.65, 0.38], "Si92": [5.14, 5.84, 11.0], "Si95": [11.45, -0.45, 11.28], "Si96": [4.12, 0.23, 8.47], "Si97": [6.38, 3.45, 9.26], "Si98": [11.47, 2.01, 7.66], "Si99": [5.46, 0.99, 10.45], "Si104": [8.99, 3.35, 7.39], "Si107": [4.08, 1.15, 1.86]}}, {"charge": "−2", "unpaired_electrons": 0, "carriers": "some trapped elsewhere in the film", "lowest_of_the_charges_tried_at_fermi_levels": "above 4.90 eV", "formation_energy_in_hse06_ev": 14.72, "formation_energy_in_r2scan_ev": 13.44, "correction_included_in_hse06_ev": 1.57, "O_atoms_that_moved_over_1.2_angstrom_and_may_have_moved_the_defect": 1, "shortest_new_or_shortened_unbridged_contacts_between_the_films_cations": ["Si77–Si92 at 2.35 Å"], "trapped_pairs": [{"what": "a pair of electrons", "mainly_on": [{"atom": "Si97", "share": 0.52, "from_where_the_vacancy_was_made_angstrom": 6.9, "bonds": "O at 1.73, N at 1.78, N at 2.03 Å"}, {"atom": "N2", "share": 0.1, "from_where_the_vacancy_was_made_angstrom": 7.2, "bonds": "Si at 1.75, Si at 1.76, Si at 2.03 Å"}]}], "unpaired_electrons_tried_in_either_method": [0], "starts": {"HSE06": 1, "r²SCAN": 34}, "largest_force_ev_per_angstrom": 0.015, "relaxed_positions_of_atoms_that_moved_over_0.15_angstrom": {"N2": [7.05, 2.3, 10.51], "N11": [5.43, 3.29, 5.48], "N17": [4.22, 5.61, 9.71], "N19": [5.41, 3.4, 8.3], "O22": [11.07, 0.25, 7.7], "O23": [4.39, 2.49, 3.06], "O24": [7.87, 3.51, 7.86], "O28": [9.21, 4.29, 5.73], "O35": [4.68, 5.55, 6.94], "O37": [0.44, 4.65, 9.44], "O38": [9.21, 1.76, 6.29], "O42": [2.01, 8.11, 0.81], "O43": [2.11, 3.05, 10.44], "O44": [6.61, 1.44, 3.77], "O47": [1.14, 2.29, 8.24], "O48": [5.18, 4.98, 0.89], "O50": [6.52, 3.92, 3.03], "O52": [6.52, 6.45, 2.56], "O57": [4.16, 7.71, 2.65], "O64": [4.33, 1.26, 7.22], "O68": [2.74, 4.23, 8.04], "Si82": [4.28, 4.75, 8.35], "Si85": [5.74, 2.8, 3.87], "Si87": [6.5, 5.0, 1.82], "Si91": [1.64, 3.63, 9.02], "Si92": [4.77, 5.98, 11.17], "Si97": [6.86, 3.86, 9.22], "Si98": [11.48, 1.83, 7.49], "Si104": [9.12, 3.24, 6.95], "Si106": [5.52, 2.35, 6.96]}}], "notes_on_the_results": {"warnings": ["HSE06 often shares a hole between two O in silica, as at five of our six sites of Al there, where spin resonance finds it on one."]}}